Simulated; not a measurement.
{"formula": "Ba2Au6AlGe", "space_group": "Immm", "property": "optical response and colour of a metal", "method": {"name": "r²SCAN", "program": "dft", "known_error": "In our tests on 21 metals, its reflectance near 633 nm missed the measured one by 4 percentage points in the median, but by 19 to 28 in copper, TiN and AuAl₂, and in an earlier test by 38 in VN."}, "notes": ["The spectrum is that of independent particles, without local fields or spin–orbit coupling. The free electrons' damping isn't calculated, but taken as 0.1 eV. The transitions between bands are smeared by 0.1 eV, and their lifetimes, which would smooth peaks and dips, are left out.", "A reflectance is a flat surface's at normal incidence, and the colour is that of its mirror reflection in daylight. They and ε are means over polarisations. The film is free-standing and has that mean ε, and the sunlight is AM1.5G. The sphere is far smaller than the wavelength, and a value for a range is a mean over photon energy. The dip is the lowest clear local minimum from 390 to 750 nm, and its place is only rough.", "r²SCAN puts the filled d bands of Au too high, so any transitions from them begin too low, in a true metal by some tenths of an eV.", "The lowest plasmon is taken as the first energy at which ε₁ rises through zero with an ε₂ under 2, or under 5 if that zero is sharp. The strongest peak of energy loss can lie far higher. Over 8 eV ε₁ often grazes zero, so the plasmon can be many eV wide, and another zero could have counted. Its energy hasn't been tested against measurement."], "values": {"unscreened_plasma_energy_of_free_electrons_eV": 4.29, "least_unscreened_plasma_energy_over_polarisations_eV": 4.2, "polarisation_of_plasmon_and_onset": "none, as they are those of the mean ε", "lowest_plasmon_eV": 10.22, "interband_onset_eV": null, "reflectance_percent": {"450 nm": 40, "550 nm": 48, "633 nm": 54, "650 nm": 55}, "permittivity_at_633_nm": {"ε1": -4.6, "ε2": 11}, "dip_in_reflectance": {"wavelength_nm": 440, "reflectance_percent": 40}, "interband_ε2": {"0.5 eV": 53, "0.75 eV": 44, "1 eV": 26, "1.25 eV": 16, "1.5 eV": 15, "2 eV": 10, "3 eV": 9.7, "5 eV": 5.1}, "plasmonic_quality_−ε1/ε2_at_633_nm": 0.43, "colour_CIELAB": {"L*": 75, "a*": 2, "b*": 9, "C*": 9}, "sunlight_absorbed_by_an_opaque_piece_percent": 41, "daylight_through_a_10_nm_film_percent": 41, "width_of_hyperbolic_range_eV": 0.0, "absorption_of_a_small_sphere_in_water_um2_per_um3": {"400 to 700 nm": 25, "700 to 1350 nm": 7.8}, "mean_interband_ε2_from_800_to_2500_nm": 29}, "structure": {"cell": {"a": 7.005, "b": 7.011, "c": 10.248}, "sites": [["Ba", "4i", 0, 0, 0.212], ["Au", "4j", 0.5, 0, 0.2479], ["Au", "8n", 0.2993, 0.296, 0], ["Al", "2b", 0, 0.5, 0.5], ["Ge", "2d", 0.5, 0, 0.5]], "relaxed_in": "r²SCAN", "starting_structure": "a calculated one from the Alexandria database"}, "ground_state": {"method": "r²SCAN", "program": "dft", "energy_above_hull_meV_per_atom": 91, "magnetic_order": "none"}, "notes_on_the_results": {"notes": ["The free electrons' plasma energy is 4.29 eV (4.2 along a, 4.3 along b and 4.4 along c). The mean ε₁ first rises through zero at 2.63 eV, but with an ε₂ of 8.6 that is too damped to count as a plasmon. The lowest zero that is sharp, or has little loss, is the plasmon at 10.22 eV.", "The mean ε₂ of the transitions between bands is already over 1 at 0.3 eV, the lowest energy that is looked at, so no onset is given. A clear window, in which it stays under 1 just above the plasmon, is looked for only where the plasmon lies under 5 eV.", "At 633 nm, by axis, ε is −9.6 + 12i along a, −0.24 + 10i along b and −4.1 + 11i along c. Depending on the polarisation, it reflects 66% along a, 43% along b and 53% along c, a contrast of 23 points.", "The absorption of a small sphere of it in water has no strong, clear peak between 0.5 and 5 eV, but rises to 87 μm² per μm³ by 5 eV. The sphere's plasmon needs ε₁ near −3.5 and a small ε₂.", "From 7.06 eV to 8 eV, the highest that is looked at, ε₁ is negative for one polarisation and positive for another, and that is the widest of several such stretches. But to count as hyperbolic it has to be larger in size than ε₂ in both, and no such range is 0.05 eV wide. Within that stretch it comes nearest at 7.68 eV, where ε is −0.25 + 2.8i along a, −0.38 + 2.9i along b and 0.29 + 2.9i along c."]}, "run_times": {"this_property": ["r²SCAN single point with independent-particle optics (10 atoms, 6×6×6 k-mesh, 157 bands, k·p interpolation between the k-points): 4.1 min on 4 vCPUs (Intel Xeon)."]}}